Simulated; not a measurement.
{"formula": "Ni2Pt6Sn", "space_group": "C2/m", "property": "band gap", "method": {"name": "HSE06, without phonons or spin–orbit coupling", "program": "dft", "known_error": "In our tests HSE06 closed several narrow gaps, of up to 0.3 eV, and an optical one of 0.75 eV. A zero can also be false where the real crystal has a lower symmetry."}, "notes": ["The remaining notes are on the crystal's structure and ground state.", "r²SCAN can give a metal moments that are too large, or that the real one lacks, and can choose the wrong order."], "caution": "The crystal's structure or ground state is in some doubt; see the notes after the results.", "values": {"band_gap_eV": 0.0}, "structure": {"cell": {"a": 8.633, "b": 3.941, "c": 8.22, "beta": 106.69}, "sites": [["Ni", "4i", 0.3221, 0, 0.761], ["Pt", "4i", 0.0047, 0, 0.3266], ["Pt", "4i", 0.3356, 0, 0.4488], ["Pt", "4i", 0.336, 0, 0.109], ["Sn", "2a", 0, 0, 0]], "relaxed_in": "r²SCAN", "starting_structure": "a calculated one from the Alexandria database"}, "ground_state": {"method": "r²SCAN", "program": "dft", "energy_above_hull_meV_per_atom": 52, "band_gap_eV": 0.0, "band_gap_with_spin_orbit_eV": 0.0, "magnetic_order": "antiferromagnetic", "kind_of_order_is_decided_in_this_method": false}, "notes_on_the_results": {"notes": ["The remaining notes are on the crystal's structure and ground state.", "The magnetic order is undecided, since the lowest states are too close to rank with confidence."]}, "run_times": {"this_property": ["HSE06 single point with band energies (18 atoms, 98 k-points, bands at 14 k-points, spin-polarised): 2.7 min on 32 vCPUs (AMD EPYC).", "HSE06 single point (18 atoms, 98 k-points, spin-polarised): 2.4 min on 16 vCPUs (AMD EPYC).", "Together these used 2.1 vCPU-hours."]}}